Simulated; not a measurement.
{"formula": "Cs3Ca(AsO4)2", "space_group": "C2/m", "property": "effective masses", "method": {"name": "r²SCAN without spin–orbit coupling or phonons, as the bare bands' conductivity masses, averaged over each edge's carriers at 300 K", "program": "The DFT code and BoltzTraP2 26.3.1"}, "notes": ["A carrier's mass is the harmonic mean over directions.", "The distance to the next band is the least at one k-point, among the states within 0.1 eV of the edge.", "A density-of-states mass is that of one band with both spins which would hold as many carriers.", "The moments are held in their order, which a real crystal may have lost at 300 K. Another order, even of nearly the same energy, can halve or double a heavy mass.", "Coordinates of k are in the reciprocal axes of the conventional cell.", "The remaining notes are on the crystal's structure and ground state.", "Where the moments lie on non-metals, the gap in r²SCAN can be far narrower than a hybrid functional's.", "r²SCAN can choose the wrong magnetic order, or give one to a crystal that really has none."], "caution": "Some of these results are doubtful; see the notes after them.", "structure": {"cell": {"a": 10.714, "b": 6.125, "c": 8.135, "beta": 97.75}, "sites": [["Cs", "2a", 0, 0, 0], ["Cs", "4i", 0.3201, 0, 0.288], ["Ca", "2c", 0, 0, 0.5], ["As", "4i", 0.3545, 0, 0.7308], ["O", "4i", 0.1958, 0, 0.6837], ["O", "4i", 0.3805, 0, 0.9444], ["O", "8j", 0.0818, 0.2727, 0.3404]], "relaxed_in": "r²SCAN", "starting_structure": "a calculated one from the Alexandria database"}, "values": {"electron_mass_mₑ": 3.9, "electron_masses_by_direction_mₑ": {"at 5° from [101]": 1.5, "along b": 16, "at 11° from [10−1]": 18}, "electron_density_of_states_mass_mₑ": 3.3, "effective_density_of_conduction_states_at_300_K_per_cm3": 1.5e+20, "conduction_bottom_at": "zone-boundary point k = (1, 0, −0.5)", "distance_to_the_next_conduction_band_of_its_spin_eV": 4.36, "distance_to_the_conduction_bottom_of_the_other_spin_eV": 4.2, "hole_mass_mₑ": 4.4, "hole_masses_by_direction_mₑ": {"at 23° from [101]": 1.8, "along b": 12, "at 7° from [10−1]": 18}, "hole_density_of_states_mass_mₑ": 5.1, "effective_density_of_valence_states_at_300_K_per_cm3": 2.9e+20, "valence_top_at": "near k = (0, 0.15, 0)", "distance_to_the_next_valence_band_of_its_spin_eV": 0.03, "distance_to_the_valence_top_of_the_other_spin_eV": 0.18}, "ground_state": {"method": "r²SCAN", "program": "dft", "energy_above_hull_meV_per_atom": 56, "magnetic_order": "ferromagnetic", "kind_of_order_is_decided_in_this_method": false}, "notes_on_the_results": {"notes": ["HSE06 puts the valence top at zone-boundary point k = (1, 0, −0.5), so the holes' masses may differ from these.", "The gap of these bands, 0.69 eV, is well under HSE06's, 1.51, so their edges may be other states than the real ones, or have other shapes.", "The remaining notes are on the crystal's structure and ground state.", "The crystal's relaxation began in space group P-3m1 with 14 atoms in the primitive cell, and didn't keep that symmetry.", "The magnetic order is undecided, since the lowest states are too close to rank with confidence.", "The gap depends on the order: in r²SCAN and on the same k-points, another state, with opposed spins and no net moment, has a gap that is 0.10 eV wider."], "on_the_method": {"known_error": "We have no test on magnets or on bands as narrow as its electrons' and holes', whose masses depend strongly on the functional, and whose real carriers often hop as small polarons."}}, "run_times": {"this_property": ["r²SCAN single point with band energies, 5 runs (14 atoms, 144 k-points, spin-polarised): from 17 s (bands at 58 k-points) to 43 s (bands at 320 k-points) on 16 vCPUs (Intel Xeon), summing to 2.4 min.", "BoltzTraP2, band interpolation and Boltzmann transport (14 atoms, 12 bands, 571 irreducible k-points): 8 s on 4 vCPUs (Intel Xeon).", "Together these used 39 vCPU-minutes."]}}